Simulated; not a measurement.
{"material": "amorphous In₈₅Sn₁₅ oxide", "family": "amorphous oxide semiconductors", "design": {"base": "In", "second": "Sn", "second_percent": 15, "third": null, "third_percent": 0, "fourth": null, "fourth_percent": 0}, "nominal_atomic_percent": {"In": 33.01, "O": 61.17, "Sn": 5.83}, "method": "The learned potential PET-MAD-S 1.6 cooled 6 melts of about 103 atoms (starting temperature 3000 to 3500 K) at 72 to 210 K/ps, with its pressure corrected to DFT's, to 45% of their starting temperature, and then to 300 K in a few ps. r²SCAN+rVV10 then relaxed each glass's atoms and volume at 0 K. Springs kept the hot anions from pairing. So fast a quench leaves more disorder than a real glass has, and the composition may really crystallise or unmix. VASP then calculated the cells in r²SCAN+rVV10 at one k-point, without spin. A cell counts as relaxed if no force is over 0.15 eV/Å. A learned potential proposes how the ions follow a strain or a field, and directions in which it slides are pinned. That can leave one cell's modulus a fifth too high. The moduli are Voigt's averages, an upper bound. Neighbours are counted within 1.32 times the cation's usual distance to its three nearest anions, and their means are over the cations. The mean bond length averages each kind of bond's median. The formation energy is from the elements' crystals and molecules, whose runs had their own cutoff and k-meshes, with no correction. The electrons' responses are plain r²SCAN's. ε∞ is from our DFT code, by perturbation theory on a 3×3×3 mesh, with the cells as VASP had relaxed them. The ions' part of κ is VASP's, with Born charges from a finite field at one k-point. The spectrum is VASP's, of independent electrons on a 3×3×3 mesh, with the empty bands raised by HSE06's shift. Tauc's line is fitted where α is 30,000 to 200,000 per cm, and no gap is given where it ends well below the cells' lowest transitions. The index is at 633 nm, from our DFT code's ε∞, with that spectrum's dispersion.", "check_against_measurements": {"summary": "Against measurements on dense films and bulk glasses of oxides and oxynitrides, this method's mean error, and its root-mean-square error in a change, were: density 1% low and 5% (45 cases); Young's modulus 18% low and 21% (29 cases); index 1% high and 3% (34 cases); dielectric constant κ 3% low and 37% (76 cases); Tauc gap 13% low and 23% (31 cases, and 1 with no value). Over amorphous materials of all sorts, they were 1% high and 2% for 50 bond lengths, and 1% high and 13% for 53 coordination numbers. No formation energy or thermal conductivity was compared. Those cases had ε∞ from VASP's finite field at one k-point, so the index and κ with our DFT code's ε∞ haven't been compared with measurements.", "properties": {"density": {"bar": "met", "least_change_taken_as_resolved": "12%"}, "Young's modulus": {"bar": "missed, with an error in a change of 21% (23% among films), against a bar of 11% and 64% for predicting no change", "least_change_taken_as_resolved": "26%"}, "refractive index": {"bar": "missed, with an error in a change of 4.1% among films, against a bar of 3.5% and 19% for predicting no change", "least_change_taken_as_resolved": "7%"}, "dielectric constant κ": {"bar": "missed, with an error in a change of 37% (45% among films), against a bar of 15% and 90% for predicting no change", "least_change_taken_as_resolved": "57%"}, "mean bond length": {"bar": "missed, with an error in a change of 2.7% among films, against a bar of 2% and 22% for predicting no change", "least_change_taken_as_resolved": "4%"}, "mean coordination number": {"bar": "missed, with an error in a change of 13% (15% among films), against a bar of 10% and 69% for predicting no change", "least_change_taken_as_resolved": "17%"}}}, "density_g_per_cm3": {"mean": 6.937, "standard_error": 0.035, "cells": 6}, "youngs_modulus_gpa": {"mean": 113.744, "standard_error": 5.046, "cells": 6}, "refractive_index": {"mean": 2.213, "standard_error": 0.011, "cells": 4}, "static_dielectric_constant": {"mean": 16.863, "standard_error": 0.513, "cells": 4}, "mean_coordination": {"mean": 5.804, "standard_error": 0.031, "cells": 6}, "mean_bond_length_angstrom": {"mean": 2.153, "standard_error": 0.003, "cells": 6}, "formation_energy_ev_per_atom": {"mean": -1.787, "standard_error": 0.007, "cells": 6}, "reuss_lower_bound_on_youngs_modulus_gpa": 104.385, "neighbours": {"In": {"O": {"number": 5.779, "median_distance_angstrom": 2.168}}, "O": {"In": {"number": 3.119, "median_distance_angstrom": 2.168}, "Sn": {"number": 0.566, "median_distance_angstrom": 2.068}}, "Sn": {"O": {"number": 5.944, "median_distance_angstrom": 2.068}}}, "notes_on_the_results": {"remarks": ["2 of the 6 melts showed Bragg peaks at first, and ended amorphous only when cooled again, faster.", "HSE06's highest filled and lowest empty levels at Γ, which may be a defect's, lie 2.21, 1.99, 1.92, 2.13 eV apart in the cells. It puts the six levels on each side of the gap 1.05 eV further apart, on average, than r²SCAN does.", "No Tauc gap is given, since the fitted line ends below the cells' lowest transitions.", "The cells' own indices are 2.203, 2.241, 2.216, 2.192, and those cells' mean density is 6.941 g/cm³.", "These cells' mean spectrum absorbs at the index's wavelength (α is about 2,000 cm⁻¹), so that figure is the real part."]}, "run_times": ["melt and quench on the learned potential PET-MAD-S 1.6, 6 runs (103 atoms): 3,006 to 6,085 s each on 16 vCPUs (AMD EPYC, Intel Xeon).", "r²SCAN response to a field in our DFT code, 4 runs (103 atoms): 33 to 36 s each on one H100."]}